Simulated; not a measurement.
{"formula": "Na2IrH2F8", "space_group": "C2/m", "property": "refractive index and optical absorption", "method": {"name": "r²SCAN by independent particles, moved to HSE06's gap, without excitons, local fields, phonons or spin–orbit coupling", "program": "dft", "known_error": "We have no test on magnets, and in our tests on 54 other crystals with direct gaps over 1.2 eV, it missed the refractive index measured below the gap by 3% on average."}, "notes": ["Spin–orbit coupling, which is left out, may change the gap and this spectrum.", "The onsets share the error of HSE06's gap. In our one test on a magnet of a 4d or 5d metal HSE06's gap was about 2 eV wider than the measured one, and in 44 magnetic insulators of 3d metals it missed by 0.7 eV on average.", "Coordinates of k are in the reciprocal axes of the conventional cell.", "The remaining notes are on the crystal's structure and ground state.", "With spin–orbit coupling a gap in r²SCAN is usually too narrow, so it needn't be nearer the real one than the gap without.", "The magnetic orders were compared without spin–orbit coupling, which is strong on Ir, and can change which is lowest.", "r²SCAN can choose the wrong magnetic order, or give one to a crystal that really has none."], "caution": "Some of these results are doubtful; see the notes after them.", "structure": {"cell": {"a": 7.352, "b": 8.032, "c": 5.506, "beta": 114.43}, "sites": [["Na", "4g", 0, 0.2643, 0], ["Ir", "2c", 0, 0, 0.5], ["H", "4i", 0.352, 0, 0.2764], ["F", "4i", 0.1438, 0, 0.263], ["F", "4i", 0.4675, 0, 0.2355], ["F", "8j", 0.1643, 0.1693, 0.7367]], "relaxed_in": "r²SCAN", "starting_structure": "a guess, made by putting other elements into another crystal's structure, and relaxing or resizing it with learned potentials"}, "values": {"refractive_index_at_long_wavelengths": 1.51, "electronic_permittivity": 2.29, "refractive_index_at_589_nm": 1.53, "refractive_index_at_589_nm_by_polarisation": {"at 31° from a": 1.52, "along b": 1.54, "at 56° from c": 1.54}, "birefringence_at_long_wavelengths": 0.022, "birefringence_at_589_nm": 0.029, "abbe_number": null, "onset_of_direct_absorption_at_1_per_μm_eV": 2.46, "onset_above_band_gap_eV": 0.11, "onset_of_direct_absorption_at_10_per_μm_eV": 5.69, "direct_absorption_at_589_nm_per_μm": 0, "efficiency_of_an_ideal_solar_cell_0.5_μm_thick_by_direct_absorption_percent": 2.6}, "ground_state": {"method": "r²SCAN", "program": "dft", "energy_above_hull_meV_per_atom": 0, "magnetic_order": "ferromagnetic", "kind_of_order_is_decided_in_this_method": false}, "notes_on_the_results": {"notes": ["Every transition is moved up by 1.61 eV, which makes the least direct gap 2.36 eV, as in HSE06. That is also its band gap.", "The transition across r²SCAN's least direct gap, at the zone-boundary point k = (0, 1, 0), is forbidden or nearly so: its Kane energy 2|p|²/m is under 0.01 eV. No transition at that point up to 3.0 eV higher has a mean Kane energy of 1 eV.", "Some polarisation reaches 1 per μm at 2.43 eV, and each has done so by 5.08 eV. But they don't all reach it at once until 5.69 eV.", "Up to 9 eV, the mean ε₂, smoothed by 0.1 eV, has a peak of 2.0 at 5.9 eV.", "The mean index doesn't rise from 656 nm to 486, where it is 1.53 and 1.51, so it has no Abbe number.", "Sunlight (AM1.5G) offers 8.1 mA/cm² above the band gap of 2.36 eV, of which a film 500 nm thick on a mirror, with no reflection at its front, absorbs 1.4. With only the radiative loss of a perfect absorber with that gap, a film's efficiency would be 2.6%. That is as uncertain as the absorption near the edge.", "The shift exceeds the gap that it corrects, so the strength of the absorption near the edge is uncertain. Where that absorption is strong, the index is uncertain too, even at long wavelengths. In a magnet one shift for all transitions is crude, and those within an ion's own shell, which colour many such crystals, are missing. If p, d or f levels of Ir form a band edge, spin–orbit coupling mixes them, which can brighten a weak or forbidden transition, though not one that parity forbids, and can shrink the spread between polarisations.", "The remaining notes are on the crystal's structure and ground state.", "The magnetic order is undecided, since the lowest states are too close to rank with confidence.", "The gap depends on the order: in r²SCAN and on the same k-points, another state, with opposed spins and no net moment, has a gap that is 0.06 eV wider.", "Without a U, the gap in r²SCAN of a compound with moments on an open d shell can be several times too narrow."]}, "run_times": {"this_property": ["HSE06 single point with band energies (13 atoms, 48 k-points, bands at 4 k-points, spin-polarised): 36 s on 16 vCPUs (Intel Xeon).", "r²SCAN single point with independent-particle optics (13 atoms, 294 k-points, 87 bands, k·p interpolation between the k-points, spin-polarised): 56 s on 16 vCPUs (Intel Xeon).", "r²SCAN single point with independent-particle optics (13 atoms, 294 k-points, 1 k-point for the optics, 22 empty bands, spin-polarised): 31 s on 16 vCPUs (Intel Xeon).", "Together these used 33 vCPU-minutes."]}}